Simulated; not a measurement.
{"formula": "AcGeSbO6", "space_group": "P-31c", "property": "refractive index and optical absorption", "method": {"name": "r²SCAN by independent particles, moved to HSE06's gap, without excitons, local fields, phonons or spin–orbit coupling", "program": "dft", "known_error": "In our tests on 54 crystals with direct gaps over 1.2 eV, it missed the refractive index measured below the gap by 3% on average, while Abbe numbers were about a quarter too high, and absorption near the edge was often only half the measured."}, "notes": ["If p, d or f levels of Sb form a band edge, spin–orbit coupling mixes them, which can brighten a weak or forbidden transition, though not one that parity forbids.", "The remaining notes are on the crystal's structure and ground state.", "The gap in r²SCAN is typically 20 to 30% too narrow, by our tests."], "caution": "Some of these results are doubtful; see the notes after them.", "structure": {"cell": {"a": 5.156, "c": 10.843}, "sites": [["Ac", "2b", 0, 0, 0], ["Ge", "2c", "1/3", "2/3", 0.25], ["Sb", "2d", "2/3", "1/3", 0.25], ["O", "12i", 0.0115, 0.3864, 0.1492]], "relaxed_in": "r²SCAN", "starting_structure": "a calculated one from the Alexandria database"}, "values": {"refractive_index_at_long_wavelengths": 1.85, "electronic_permittivity": 3.42, "refractive_index_at_589_nm": 1.87, "refractive_index_at_589_nm_by_polarisation": {"across c": 1.88, "along c": 1.86}, "birefringence_at_long_wavelengths": 0.015, "birefringence_at_589_nm": 0.016, "abbe_number": 51, "onset_of_direct_absorption_at_1_per_μm_eV": 5.77, "onset_above_band_gap_eV": 0.6, "onset_of_direct_absorption_at_10_per_μm_eV": 6.16, "direct_absorption_at_589_nm_per_μm": 0, "efficiency_of_an_ideal_solar_cell_0.5_μm_thick_by_direct_absorption_percent": 0.0}, "ground_state": {"method": "r²SCAN", "program": "dft", "energy_above_hull_meV_per_atom": 0, "magnetic_order": "none"}, "notes_on_the_results": {"notes": ["Every transition is moved up by 1.01 eV, which makes the least direct gap 5.36 eV, as in HSE06. The band gap in HSE06 is 5.18 eV, and without phonons nothing is absorbed between the two.", "The transition across r²SCAN's least direct gap, at Γ, is weak: its Kane energy 2|p|²/m is 0.16 eV, as a mean over polarisations (0.24 across c and 0.00 along c). That is summed over the 2 transitions within about 0.03 eV of the lowest. The first transition at that point whose mean Kane energy is 1 eV or more lies 0.44 eV higher.", "Direct absorption that is under 1 per μm, but can still matter in a thick piece, begins at the least direct gap of 5.36 eV.", "The polarisations' onsets lie close together: their spread, from where one reaches 1 per μm to where all do, is 0.07 eV.", "Up to 12 eV, the mean ε₂, smoothed by 0.1 eV, has peaks of 2.4 at 7.2 eV, 5.0 at 10.0 eV, 4.9 at 10.9 eV and 4.4 at 11.7 eV.", "Spin–orbit coupling, which is left out, narrows the least direct gap by 0.12 eV, and may move the onsets by as much.", "The onsets share the error of HSE06's gap. In our tests on crystals other than halides to which it gave 4 to 6 eV, HSE06 missed 14 measured band gaps by 0.4 eV on average, nearly always too narrow, and 28 edges of absorption by as much, either way."]}, "run_times": {"this_property": ["HSE06 single point (18 atoms, 32 k-points): 35 s on 16 vCPUs (AMD EPYC).", "r²SCAN single point with independent-particle optics, 2 runs (18 atoms, 75 k-points): 19 s (1 k-point for the optics, 56 empty bands) and 12 min (78 empty bands, k·p interpolation between the k-points) on 4 vCPUs (Intel Xeon).", "Together these used 57 vCPU-minutes."]}}